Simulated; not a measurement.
{"formula": "Ba3Ga2Ge4O14", "space_group": "P321", "property": "lattice thermal conductivity", "of": {"temperature_K": 600}, "method": {"name": "the phonons' Boltzmann equation with three-phonon, four-phonon and isotope scattering, and wave-like tunnelling between branches, on forces from r²SCAN", "program": "The DFT code, phono3py 4.13 and FourPhonon 1.3, with our own scripts for the force constants", "known_error": "In our test of r²SCAN near 300 K on 7 crystals with such strongly damped phonons, it was typically a factor of 1.4 from the measured value, and mostly too low."}, "notes": ["The crystal is taken as perfectly ordered, and any mixing of its elements on one kind of site, as in a solid solution, would usually lower the conductivity, and greatly if their masses differ widely.", "The conductivity is a mean over directions, for the perfect lattice as it is at 0 K, whether or not that survives to this temperature.", "The force constants were fitted to the forces in 62 randomly displaced supercells, with Born charges found by perturbation theory with r²SCAN.", "The strongest bonds set the cubic forces' share, which says little of a loosely held atom.", "The carriers' medians are weighted by the heat that each mode carries, and that of the free path needn't be the product of the other two. These medians follow whichever modes still carry the heat, so more scattering can raise them.", "Branches are counted from the lowest at each wavevector.", "The phonons' mesh has 275 wavevectors, and a listed mode's share of the heat is that of all its equivalent wavevectors together. The modes nearest Γ also stand for the longer waves that the mesh misses, so their shares, and those of the lowest frequencies, depend on the mesh.", "Tunnelling between branches is in the conductivity, and is left out of the shares of the heat and of the medians.", "An element's sites are numbered in the order in which the structure lists them.", "Wavevectors q are in the reciprocal axes of the conventional cell.", "The remaining notes are on the crystal's structure and ground state.", "The gap in r²SCAN is typically 20 to 30% too narrow, by our tests."], "caution": "Some of these results are doubtful; see the notes after them.", "structure": {"cell": {"a": 8.617, "c": 5.009}, "sites": [["Ba", "3e", 0.4278, 0, 0], ["Ga", "2d", "1/3", "2/3", 0.5015], ["Ge", "1a", 0, 0, 0], ["Ge", "3f", 0.7559, 0, 0.5], ["O", "2d", "1/3", "2/3", 0.8537], ["O", "6g", 0.0975, 0.2042, 0.7706], ["O", "6g", 0.1649, 0.7177, 0.3532]], "relaxed_in": "r²SCAN", "starting_structure": "a calculated one from the Open Quantum Materials Database"}, "values": {"conductivity_W_per_m_K": 2.2, "conductivity_by_axis_W_per_m_K": {"a": 2.0, "b": 2.0, "c": 2.6}, "isotopically_pure_conductivity_W_per_m_K": 2.3, "conductivity_in_100_nm_grains_W_per_m_K": 1.8, "conductivity_by_axis_within_one_100_nm_grain_W_per_m_K": {"a": 1.6, "b": 1.6, "c": 2.1}, "frequency_below_which_heat_is_carried_in_100_nm_grains_cm-1": {"50%": 55, "90%": 172}, "percent_of_heat_by_the_lowest_three_branches_in_100_nm_grains": 73, "lattice_thermal_diffusivity_mm2_per_s": 0.82, "isochoric_heat_capacity_MJ_per_m3_K": 2.72, "heat_carriers": {"median_free_path_nm": 28, "median_speed_km_per_s": 2.8, "median_lifetime_ps": 6.9, "percent_of_heat_capacity_that_carries_half_the_heat": 0.37}, "frequency_below_which_heat_is_carried_cm-1": {"50%": 50, "90%": 137}, "percent_of_heat_by_frequency_cm-1": {"0 to 50": 48, "50 to 75": 30, "75 to 100": 8, "100 to 125": 2, "125 to 150": 3, "150 to 175": 1, "175 to 200": 1, "200 to 225": 1, "225 to 250": 1, "over 250": 4}, "percent_of_heat_by_branch": {"1": 29, "2": 27, "3": 24, "4": 3, "5": 1, "6": 1, "7 to 69": 16}, "modes_that_carry_the_most_heat": [{"branch": 3, "at": "q = (1/5, 0, 0)", "equivalent_wavevectors": 6, "frequency_cm-1": 49, "speed_km_per_s": 5.2, "lifetime_ps": 8.2, "percent_of_heat": 7.3}, {"branch": 1, "at": "q = (1/5, 0, 0)", "equivalent_wavevectors": 6, "frequency_cm-1": 27, "speed_km_per_s": 3.0, "lifetime_ps": 20, "percent_of_heat": 6.0}, {"branch": 2, "at": "q = (1/5, 0, 0)", "equivalent_wavevectors": 6, "frequency_cm-1": 29, "speed_km_per_s": 3.2, "lifetime_ps": 16, "percent_of_heat": 5.3}, {"branch": 3, "at": "q = (0, 0, 1/11)", "equivalent_wavevectors": 2, "frequency_cm-1": 34, "speed_km_per_s": 5.3, "lifetime_ps": 25, "percent_of_heat": 5.1}, {"branch": 3, "at": "q = (1/5, 0, 1/11)", "equivalent_wavevectors": 6, "frequency_cm-1": 58, "speed_km_per_s": 4.9, "lifetime_ps": 6.3, "percent_of_heat": 4.0}, {"branch": 3, "at": "q = (0, 1/5, 1/11)", "equivalent_wavevectors": 6, "frequency_cm-1": 62, "speed_km_per_s": 5.2, "lifetime_ps": 5.5, "percent_of_heat": 4.0}, {"branch": 1, "at": "q = (0, 1/5, 1/11)", "equivalent_wavevectors": 6, "frequency_cm-1": 30, "speed_km_per_s": 2.6, "lifetime_ps": 21, "percent_of_heat": 3.6}, {"branch": 2, "at": "q = (0, 1/5, 1/11)", "equivalent_wavevectors": 6, "frequency_cm-1": 31, "speed_km_per_s": 2.7, "lifetime_ps": 19, "percent_of_heat": 3.6}], "heat_capacity_weighted_anharmonic_linewidth_percent_of_frequency": 4.1, "cubic_forces_at_classical_thermal_displacements_percent_of_harmonic": 23, "four_phonon_percent_of_heat_carrying_phonons_scattering": 9, "tunnelling_percent_of_conductivity": 24}, "ground_state": {"method": "r²SCAN", "program": "dft", "energy_above_hull_meV_per_atom": 14, "magnetic_order": "none"}, "notes_on_the_results": {"notes": ["The conductivity would be 8% higher without four-phonon scattering, and unchanged in the relaxation-time approximation.", "Our own correction for the longest sound waves, which phono3py's mesh samples poorly, gives 14% of the conductivity.", "The grains' walls are taken to scatter every phonon. The conductivity in grains includes 0.54 W/(m K) of tunnelling, which was calculated again with the walls' scattering added to the modes' widths. The values by axis within one grain include tunnelling.", "Tunnelling isn't calculated again for the mean values without four-phonon scattering and with one isotope of each element, but is held at 0.54 W/(m K).", "By the fitted force constants, the lowest optical mode at Γ is 87 cm⁻¹, moving the atoms mostly along c, with 93% of its kinetic energy on Ba; and the lowest mode of the waves that double the cell, at M, is 61 cm⁻¹, moving the atoms mostly perpendicular to c, with 56% of its kinetic energy on Ba, 16% on O, 15% on Ga and 12% on Ge (10% on Ge2). A mode can be low because its atoms are heavy, so these shares needn't show which atom is held most loosely.", "At 600 K its phonons are strongly damped. Heat then also shifts their frequencies, which is left out, and can change the value by a third or more.", "A separate calculation of its harmonic spectrum, by frozen waves, found no imaginary mode at its own wavevectors."]}, "run_times": {"this_property": ["Drawing of randomly displaced supercells: 2 s on 4 vCPUs (AMD EPYC).", "r²SCAN single point, 64 runs: from 7 s (69 atoms, 4 k-points) to 33 s (115 atoms, 2×2×2 k-mesh) on 16 vCPUs (AMD EPYC), summing to 15 min.", "r²SCAN single point, 2 runs (92 atoms, 2 k-points): 17 to 19 s each on 4 vCPUs (AMD EPYC).", "r²SCAN DFPT permittivity and Born charges with their ground state (23 atoms, 36 k-points, further k-points of its own for the field's response): 21 s on 16 vCPUs (AMD EPYC).", "phono3py and FourPhonon, phonon Boltzmann transport with three-phonon scattering and randomly sampled four-phonon processes, after a fit of force constants to given forces (23 atoms, 275 three-phonon q-points): 5.5 min on 16 vCPUs (AMD EPYC).", "Together these used 5.5 vCPU-hours."]}}